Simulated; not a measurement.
{"material": "amorphous SiO₂/largely crystalline HfO₂ with an oxide layer of 50% Lu and 50% V", "family": "dipole layers between amorphous silica and largely crystalline hafnia", "design": {"dopant": "V", "codopant": "Lu", "share": 50}, "added_cations_1e14_per_cm2": {"Lu": 3.63, "V": 3.63}, "method": "Learned potentials made this structure. NEP89 quenched the two films, and PET-MAD relaxed them, and then, with every mass set to 25 u, melted the middle of the stack at 5000 K, held it at 3200 K for 4.5 ps, cooled it to 1400 K in 9 ps and then to 100 K, and relaxed it. r²SCAN at 500 eV (PAW, Γ point, dipole correction) then relaxed it for up to 12 steps, towards 0.12 eV/Å. Atoms tagged 0 stayed where the potentials put them, and those tagged 2 moved as one body. The undoped stacks' and crystalline oxides' values were calculated beforehand in the DFT code, with the same PAW files. A threshold shift is the vacuum step of a blank, which is the same stack with a layer of HfO₂, less this stack's.", "check_against_measurements": "This method missed its check: for six elements, differences between mean shifts were 0.32 V off, where 0.25 was allowed and predicting no change gives 0.44. That supports a large change's direction, and not its size. The other quantities are unchecked. No measured shift was compared for Lu. No measured shift was compared for V.", "limits": "There is no silicon channel, gate metal or fixed charge, and the layer was put at the interface by hand. The potentials have no explicit long-range electrostatics. PET-MAD's energies favour large dipoles more than r²SCAN's do, so it probably exaggerates differences between layers. The slab's free faces can set its gap. The melt's height is fixed by an assumed volume for each oxide, which the added thickness mostly repeats.", "note": "This is one small glass. Its step scatters from glass to glass by 0.6 to 1.2 V, depending on the layer, so only the mean of many is a prediction. A state's shares are as the DFT code divides it among the atoms, and another division would give other shares.", "zero_of_the_shifts": "The blank only adds HfO₂ to HfO₂, which should shift nothing, yet its vacuum step lies 0.26 ± 0.05 V from that of the stack with no layer, for an unknown cause. So the zero of these shifts is unsure by about that much, and those from the blank were mostly more negative than the measured ones. This layer's mean shift is negative from the blank and positive from the stack with no layer, so the calculation doesn't show which way it moves a threshold.", "threshold_shift_of_all_cells_V": {"mean": -0.132, "standard_error": 0.076, "cells": 128, "mean_from_the_stack_with_no_layer": 0.132}, "r2SCAN": {"vacuum_step_hafnia_less_silica_eV": -0.35, "slab_gap_eV": 1.89, "highest_filled_state_shares": {"O": 0.94, "Si": 0.0, "Hf": 0.05, "Lu": 0.0, "V": 0.0}, "lowest_empty_state_shares": {"O": 0.28, "Si": 0.01, "Hf": 0.01, "Lu": 0.01, "V": 0.69}, "threshold_shift_V": -0.104, "largest_force_left_eV_per_angstrom": 0.102, "dopants": {"Lu": {"effective_coordination_number": 4.88, "oxygen_bond_angstrom": 2.178, "share_of_its_oxygens_on_Si": 0.2, "share_of_its_oxygens_on_Hf": 0.7}, "V": {"effective_coordination_number": 3.75, "oxygen_bond_angstrom": 1.706, "share_of_its_oxygens_on_Si": 0.33, "share_of_its_oxygens_on_Hf": 0.53}}, "Si_O_Si_bridges": 42, "oxygens_on_one_Si": 12, "O_O_bonds": 0}, "structure_from_the_learned_potentials": {"cell_angstrom": [10.5, 10.5, 30.0], "elements": "O O Si Si Si O O O Si O O Si O O Si O Si O Si Si O O O O O Si O Si O O O O Si O Si Si O O Si O O O O Si O O O O O O Si O O Si O O O O O O Si O Si O Si Si O O O Si Si O O O O O O O Hf O O Hf O Hf O Hf Hf O Hf O Hf Hf O O Hf O O O Hf O O O O O O Hf O O Hf O O Hf O O Hf O Hf O Hf O Hf Hf Hf O Hf O Hf O O O Hf O O O O O O O O O Hf O O Hf Lu O O O O O Lu O O O O O O Lu O V V V O Lu O O O V", "tags": "111000111001100110111010000111100000001000100111101011110011111010111000221111211121221112211211222122211221112111112111122122111212121122111112111111111111111111111111", "positions_angstrom": [[4.951, 0.454, 11.128], [10.347, 1.012, 9.985], [10.329, 5.729, 10.926], [5.177, 0.056, 7.082], [10.236, 8.836, 7.468], [8.065, 0.122, 8.782], [9.531, 1.879, 17.152], [9.875, 4.157, 14.625], [3.685, 0.722, 14.293], [1.141, 4.42, 7.862], [4.697, 5.555, 5.902], [3.412, 3.262, 10.331], [3.925, 3.681, 11.82], [2.021, 5.082, 5.497], [1.091, 3.98, 6.296], [0.641, 5.555, 12.376], [3.579, 10.198, 11.489], [6.965, 6.523, 7.045], [9.265, 10.238, 9.825], [6.124, 5.605, 9.582], [0.956, 6.096, 9.757], [5.476, 10.496, 8.645], [7.6, 6.353, 9.383], [4.266, 1.364, 6.683], [8.49, 2.088, 7.053], [3.159, 6.142, 6.028], [2.283, 10.496, 5.712], [5.594, 1.191, 9.834], [9.374, 7.046, 11.185], [2.002, 2.447, 10.445], [5.136, 6.884, 9.859], [9.384, 10.019, 6.672], [2.674, 8.983, 6.226], [4.204, 9.258, 6.803], [2.622, 1.268, 6.696], [8.585, 3.684, 6.709], [8.774, 4.814, 7.889], [2.877, 6.382, 7.615], [1.534, 1.049, 9.767], [6.706, 0.15, 6.476], [2.934, 7.616, 5.344], [1.292, 8.655, 7.057], [9.493, 8.472, 16.206], [8.154, 0.487, 7.204], [1.854, 2.555, 6.117], [8.691, 9.567, 11.193], [3.144, 4.656, 9.563], [4.814, 1.806, 17.807], [6.155, 4.748, 11.018], [9.471, 7.399, 7.276], [5.026, 4.777, 12.284], [7.084, 4.106, 6.118], [3.054, 0.381, 12.848], [10.005, 0.621, 13.975], [7.001, 1.85, 10.24], [4.043, 8.655, 11.608], [10.009, 3.853, 5.863], [5.543, 4.683, 8.266], [2.296, 10.311, 10.491], [6.709, 7.913, 11.712], [8.331, 8.084, 11.875], [4.266, 6.864, 15.214], [9.732, 8.245, 14.608], [2.164, 1.002, 8.255], [5.152, 7.516, 11.363], [2.068, 5.464, 8.678], [7.093, 2.255, 13.061], [4.489, 2.375, 9.519], [5.351, 4.516, 13.87], [8.352, 6.4, 7.908], [6.032, 5.204, 6.792], [10.206, 9.215, 9.049], [9.305, 3.427, 23.012], [1.799, 10.288, 22.393], [1.972, 1.866, 20.855], [7.266, 0.612, 17.982], [0.833, 4.849, 16.818], [7.682, 0.874, 20.655], [3.242, 8.688, 22.841], [10.454, 9.534, 13.92], [3.312, 8.133, 20.877], [4.666, 8.768, 15.684], [9.884, 8.772, 24.656], [5.784, 3.782, 21.675], [1.83, 1.693, 24.318], [3.011, 1.652, 22.655], [9.638, 3.889, 16.721], [4.903, 5.782, 21.818], [0.128, 6.947, 17.277], [4.059, 3.47, 22.808], [8.616, 1.509, 22.807], [0.682, 0.101, 20.69], [2.502, 10.389, 19.493], [6.74, 4.844, 23.552], [5.918, 0.21, 21.68], [4.356, 6.838, 19.031], [9.696, 7.122, 22.77], [7.142, 7.835, 24.583], [5.867, 6.708, 23.631], [7.532, 4.539, 21.046], [9.81, 10.263, 22.516], [1.435, 3.644, 22.518], [1.911, 8.74, 24.472], [9.983, 1.932, 20.967], [9.788, 3.646, 18.978], [0.556, 7.014, 24.231], [1.653, 6.903, 22.533], [4.749, 3.888, 19.82], [5.536, 7.436, 20.623], [2.064, 1.375, 17.4], [1.822, 5.119, 24.541], [0.541, 0.259, 17.013], [7.284, 3.184, 18.341], [2.052, 4.648, 14.457], [8.802, 1.749, 19.207], [4.54, 1.508, 20.89], [8.65, 5.331, 22.772], [5.792, 9.426, 20.063], [0.775, 3.577, 20.481], [4.413, 8.972, 17.623], [2.868, 8.484, 18.854], [2.953, 5.264, 22.832], [0.442, 3.476, 24.212], [1.304, 8.814, 17.424], [8.312, 8.631, 23.178], [9.826, 1.511, 24.5], [3.321, 1.72, 19.232], [2.285, 5.182, 20.728], [9.842, 6.97, 19.09], [7.309, 10.425, 23.176], [3.491, 5.068, 18.92], [9.846, 5.302, 24.553], [6.982, 7.153, 19.207], [5.326, 8.479, 22.394], [7.34, 7.096, 22.063], [0.739, 8.688, 20.446], [3.872, 6.855, 23.893], [4.238, 0.112, 23.079], [0.241, 6.903, 14.819], [10.076, 5.208, 21.068], [0.816, 6.765, 20.572], [6.658, 2.198, 22.53], [3.882, 4.574, 16.828], [0.618, 10.361, 24.106], [2.352, 3.186, 16.184], [3.525, 2.197, 14.81], [5.354, 0.303, 14.235], [3.188, 10.036, 15.265], [8.567, 7.932, 13.498], [4.596, 6.337, 12.326], [8.308, 5.486, 19.288], [9.501, 4.372, 10.79], [6.69, 2.329, 15.743], [0.466, 1.17, 15.158], [6.517, 8.951, 16.035], [10.146, 0.228, 18.912], [6.298, 5.509, 16.218], [8.605, 2.604, 11.38], [1.814, 6.638, 18.673], [4.93, 5.294, 15.47], [6.872, 1.268, 14.33], [6.448, 2.004, 17.457], [2.168, 3.423, 18.849], [6.676, 8.953, 18.105], [8.377, 0.468, 14.541], [9.853, 1.492, 12.668], [8.875, 5.629, 17.149], [0.584, 5.256, 14.072]]}, "structure_after_r2SCAN": {"cell_angstrom": [10.5, 10.5, 30.0], "elements": "O O Si Si Si O O O Si O O Si O O Si O Si O Si Si O O O O O Si O Si O O O O Si O Si Si O O Si O O O O Si O O O O O O Si O O Si O O O O O O Si O Si O Si Si O O O Si Si O O O O O O O Hf O O Hf O Hf O Hf Hf O Hf O Hf Hf O O Hf O O O Hf O O O O O O Hf O O Hf O O Hf O O Hf O Hf O Hf O Hf Hf Hf O Hf O Hf O O O Hf O O O O O O O O O Hf O O Hf Lu O O O O O Lu O O O O O O Lu O V V V O Lu O O O V", "tags": "111000111001100110111010000111100000001000100111101011110011111010111000221111211121221112211211222122211221112111112111122122111212121122111112111111111111111111111111", "positions_angstrom": [[5.038, 0.512, 11.098], [10.374, 1.036, 9.906], [10.411, 5.89, 10.884], [5.177, 0.056, 7.082], [10.236, 8.836, 7.468], [8.065, 0.122, 8.782], [10.012, 2.318, 16.896], [10.201, 4.452, 14.466], [3.844, 0.978, 14.183], [1.141, 4.42, 7.862], [4.697, 5.555, 5.902], [3.433, 3.281, 10.333], [4.004, 3.69, 11.803], [2.021, 5.082, 5.497], [1.091, 3.98, 6.296], [0.838, 5.788, 12.252], [3.654, 10.281, 11.48], [6.965, 6.523, 7.045], [9.283, 10.264, 9.801], [6.133, 5.662, 9.547], [0.975, 6.22, 9.66], [5.476, 10.496, 8.645], [7.624, 6.387, 9.375], [4.266, 1.364, 6.683], [8.49, 2.088, 7.053], [3.159, 6.142, 6.028], [2.283, 10.496, 5.712], [5.626, 1.248, 9.783], [9.413, 7.164, 11.145], [2.021, 2.471, 10.444], [5.189, 6.973, 9.832], [9.384, 10.019, 6.672], [2.674, 8.983, 6.226], [4.204, 9.258, 6.803], [2.622, 1.268, 6.696], [8.585, 3.684, 6.709], [8.774, 4.814, 7.889], [2.877, 6.382, 7.615], [1.568, 1.07, 9.77], [6.706, 0.15, 6.476], [2.934, 7.616, 5.344], [1.292, 8.655, 7.057], [9.956, 8.912, 15.964], [8.154, 0.487, 7.204], [1.854, 2.555, 6.117], [8.687, 9.664, 11.183], [3.134, 4.682, 9.589], [5.244, 2.406, 17.598], [6.193, 4.8, 10.956], [9.471, 7.399, 7.276], [5.087, 4.825, 12.212], [7.084, 4.106, 6.118], [3.14, 0.567, 12.787], [10.288, 0.779, 13.69], [7.027, 1.96, 10.094], [4.131, 8.744, 11.654], [10.009, 3.853, 5.863], [5.543, 4.683, 8.266], [2.354, 10.345, 10.492], [6.761, 7.931, 11.762], [8.384, 8.178, 11.88], [5.055, 7.287, 14.981], [10.04, 8.521, 14.385], [2.164, 1.002, 8.255], [5.197, 7.572, 11.356], [2.068, 5.464, 8.678], [7.295, 2.297, 12.871], [4.476, 2.392, 9.479], [5.614, 4.644, 13.742], [8.352, 6.4, 7.908], [6.032, 5.204, 6.792], [10.206, 9.215, 9.049], [9.766, 3.93, 22.766], [2.261, 10.79, 22.148], [2.421, 2.352, 20.594], [7.677, 1.147, 17.816], [1.228, 5.266, 16.518], [8.148, 1.372, 20.417], [3.703, 9.191, 22.596], [10.685, 9.697, 13.458], [3.727, 8.618, 20.624], [5.175, 9.248, 15.422], [10.345, 9.274, 24.411], [6.284, 4.32, 21.484], [2.291, 2.196, 24.072], [3.472, 2.154, 22.41], [9.987, 4.329, 16.548], [5.374, 6.311, 21.598], [0.602, 7.377, 17.032], [4.52, 3.972, 22.562], [9.078, 2.011, 22.562], [1.101, 0.556, 20.463], [2.906, 10.795, 19.262], [7.202, 5.346, 23.307], [6.373, 0.722, 21.44], [4.843, 7.326, 18.801], [10.157, 7.624, 22.525], [7.604, 8.337, 24.337], [6.328, 7.21, 23.386], [8.034, 5.029, 20.808], [10.272, 10.765, 22.271], [1.896, 4.146, 22.273], [2.372, 9.242, 24.226], [10.444, 2.43, 20.726], [10.282, 4.119, 18.738], [1.018, 7.517, 23.986], [2.115, 7.406, 22.287], [5.36, 4.478, 19.614], [6.013, 7.936, 20.389], [2.464, 1.803, 17.174], [2.284, 5.621, 24.295], [0.966, 0.64, 16.787], [7.848, 3.729, 17.929], [2.428, 4.941, 14.23], [9.27, 2.226, 18.971], [4.966, 1.976, 20.615], [9.111, 5.834, 22.527], [6.236, 9.926, 19.82], [1.255, 4.067, 20.232], [4.918, 9.431, 17.376], [3.365, 8.922, 18.576], [3.415, 5.767, 22.587], [0.903, 3.979, 23.967], [1.738, 9.236, 17.244], [8.774, 9.134, 22.932], [10.287, 2.014, 24.254], [3.72, 2.099, 18.982], [2.792, 5.647, 20.482], [10.347, 7.448, 18.849], [7.771, 10.927, 22.93], [4.021, 5.532, 18.724], [10.308, 5.804, 24.307], [7.467, 7.676, 18.976], [5.788, 8.982, 22.149], [7.8, 7.603, 21.812], [1.063, 9.153, 20.338], [4.333, 7.357, 23.648], [4.699, 0.615, 22.834], [0.584, 7.22, 14.606], [10.575, 5.705, 20.834], [1.313, 7.252, 20.322], [7.111, 2.685, 22.28], [4.377, 5.075, 16.603], [1.079, 10.864, 23.86], [2.818, 3.672, 16.067], [3.776, 2.47, 14.658], [5.523, 0.491, 14.035], [3.458, 10.304, 15.215], [8.729, 8.101, 13.483], [4.572, 6.359, 12.232], [8.793, 6.016, 19.062], [9.611, 4.523, 10.748], [7.037, 2.533, 15.471], [0.772, 1.224, 14.876], [6.994, 9.67, 15.806], [10.544, 0.665, 18.691], [6.921, 5.59, 15.89], [8.732, 2.706, 11.172], [2.311, 7.075, 18.41], [5.476, 5.635, 15.256], [7.145, 1.344, 14.171], [6.882, 2.512, 17.212], [2.699, 3.891, 18.576], [7.148, 9.488, 17.892], [8.689, 0.621, 14.296], [10.095, 1.733, 12.449], [9.334, 6.143, 16.935], [0.923, 5.533, 13.952]]}, "run_times": ["melt and quench of 2 cells with the learned potential PET-MAD, 64 runs (168 atoms): 2,407 to 5,410 s each on 4 vCPUs (AMD EPYC, Intel Xeon).", "r²SCAN relaxation, 128 runs (168 atoms): 108 to 1,601 s each on 16 vCPUs (AMD EPYC, Intel Xeon).", "HSE06 single point, 4 runs (168 atoms): 664 to 1,218 s each on 16 vCPUs (AMD EPYC, Intel Xeon)."]}